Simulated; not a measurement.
{"formula": "C16H14N2O", "space_group": "P-1", "property": "spin–orbit splittings at the band edges", "method": {"name": "r²SCAN with spin–orbit coupling", "program": "dft", "known_error": "In our tests on 11 semiconductors with no atom heavier than tellurium, r²SCAN's split-off energies were typically 5% under the measured ones (in Carrier and Wei, arXiv:cond-mat/0403409), while its gaps are usually too narrow, and its spin splittings have had only one test against measurement (Sakano et al., arXiv:1205.3005)."}, "notes": ["The bands, and so the gap, were made self-consistent with spin–orbit coupling, with no atom moved.", "The crystal has an inversion, which with time reversal keeps every level twofold, so no band's spins are split.", "Coordinates of k are in the reciprocal axes of the conventional cell.", "The remaining notes are on the crystal's structure and ground state.", "In a crystal of molecules, the gap in r²SCAN+rVV10 was typically 35 to 45% narrower than by G₀W₀ in our tests."], "values": {"r²SCAN_gap_without_the_coupling_eV": 3.16, "r²SCAN_gap_with_the_coupling_eV": 3.16, "valence_top_at": "near k = (0.4, 0.67, 0.31)", "conduction_bottom_at": "zone-boundary point k = (0, 0.5, 0)", "valence_spin_splitting_meV": 0, "valence_spin_splitting_coefficient_α_eV_Å": 0, "conduction_spin_splitting_meV": 0, "conduction_spin_splitting_coefficient_α_eV_Å": 0}, "structure": {"cell": {"a": 7.244, "b": 8.988, "c": 10.16, "alpha": 67.01, "beta": 89.2, "gamma": 82.59}, "sites": [["C", "2i", 0.0007, 0.2323, 0.4281], ["C", "2i", 0.0136, 0.7904, 0.1898], ["C", "2i", 0.0626, 0.5878, 0.6567], ["C", "2i", 0.0845, 0.9335, 0.1758], ["C", "2i", 0.1255, 0.6446, 0.2615], ["C", "2i", 0.2, 0.231, 0.4777], ["C", "2i", 0.2611, 0.9269, 0.2315], ["C", "2i", 0.2691, 0.372, 0.3515], ["C", "2i", 0.3039, 0.6362, 0.319], ["C", "2i", 0.3101, 0.3682, 0.1017], ["C", "2i", 0.3616, 0.8459, 0.8002], ["C", "2i", 0.3696, 0.3145, 0.2443], ["C", "2i", 0.3738, 0.7786, 0.3035], ["C", "2i", 0.4148, 0.3151, 0.0082], ["C", "2i", 0.4214, 0.7922, 0.9429], ["C", "2i", 0.465, 0.7925, 0.7075], ["H", "2i", 0.0016, 0.8333, 0.6429], ["H", "2i", 0.0037, 0.0508, 0.1166], ["H", "2i", 0.0925, 0.8172, 0.485], ["H", "2i", 0.1224, 0.2064, 0.855], ["H", "2i", 0.183, 0.4528, 0.063], ["H", "2i", 0.196, 0.2623, 0.5715], ["H", "2i", 0.2353, 0.9312, 0.7607], ["H", "2i", 0.2885, 0.1151, 0.5025], ["H", "2i", 0.314, 0.0392, 0.2165], ["H", "2i", 0.3414, 0.8348, 0.0153], ["H", "2i", 0.3684, 0.3593, 0.8969], ["H", "2i", 0.417, 0.8332, 0.5965], ["H", "2i", 0.4768, 0.5478, 0.616], ["H", "2i", 0.5126, 0.7741, 0.3441], ["O", "2i", 0.2205, 0.5142, 0.6771], ["N", "2i", 0.0945, 0.4832, 0.2938], ["N", "2i", 0.3824, 0.4754, 0.389]], "relaxed_in": "r²SCAN+rVV10", "starting_structure": "a measured one from the Crystallography Open Database"}, "ground_state": {"method": "r²SCAN+rVV10", "program": "dft", "energy_above_hull_meV_per_atom": 172, "magnetic_order": "none"}, "notes_on_the_results": {"notes": ["Without the coupling, neither edge is a threefold level that lies clear of the other bands, so no split-off energy is given."]}, "run_times": {"this_property": ["r²SCAN single point, 2 runs (66 atoms): 5 s (24 k-points) and 18 s (72 k-points) on 16 vCPUs.", "r²SCAN single point with band energies, 2 runs (66 atoms, 24 k-points): 12 s (bands at 60 k-points) and 31 s (bands at 79 k-points) on 16 vCPUs.", "r²SCAN+SOC single point with band energies (66 atoms, 24 k-points, with a search for the band edges over many further k-points): 46 s on 16 vCPUs (Intel Xeon).", "Together these used 30 vCPU-minutes."]}}